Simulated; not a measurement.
{"formula": "BaCuSeF", "space_group": "P4/nmm", "property": "relaxed structure and ground state", "method": {"name": "PBE0", "program": "dft", "in_general": "The crystal is relaxed with density functional theory in a plane-wave PAW code, using PBE0, a hybrid functional with a quarter of exact exchange, with spin. DFT starts from a learned potential's guess (PET-MAD or PET-OMat) where that lies near the starting structure, and from the starting structure too where the guess goes far. A few collinear magnetic orders are tried wherever a moment survives, and the relaxation keeps the starting symmetry unless such an order lowers it. All this is at 0 K, for perfectly ordered crystals, without zero-point energy, spin–orbit coupling, a Hubbard U or long-range dispersion forces. Here r²SCAN relaxes each crystal first and searches its magnetic orders. PBE0 then relaxes it again on a coarser k-mesh, and its energy is corrected to the usual mesh by the change that r²SCAN shows between the two. In HSE06, where we tested it, that leaves an error of about 2 meV per atom in an insulator, and up to 20 in a metal. Where both functionals give a crystal no moments and a gap of over 0.15 eV, and r²SCAN shows that the coarser mesh displaces its structure, that is corrected in the same way.", "caveats": ["PBE0 is meant for wide gaps. In our tests, those that it put under 5 eV were 0.5 eV too wide on average, though ZnO's and AgCl's were a little too narrow."]}, "structure": {"origin_choice": 2, "cell": {"a": 4.236, "c": 9.196}, "sites": [["Ba", "2c", 0.25, 0.25, 0.3301], ["Cu", "2a", 0.75, 0.25, 0], ["Se", "2c", 0.25, 0.25, 0.8462], ["F", "2b", 0.75, 0.25, 0.5]], "relaxed_in": "PBE0", "starting_structure": "a calculated one from the Materials Project", "before_relaxation": {"space_group": "P4/nmm", "origin_choice": 2, "cell": {"a": 4.264, "c": 9.247}, "sites": [["Ba", "2c", 0.25, 0.25, 0.3276], ["Cu", "2a", 0.75, 0.25, 0], ["Se", "2c", 0.25, 0.25, 0.8488], ["F", "2b", 0.75, 0.25, 0.5]]}}, "values": {"volume_Å3_per_atom": 20.63, "density_g_per_cm3": 6.01, "formation_energy_eV_per_atom": -2.255, "band_gap_eV": 3.3, "least_direct_gap_eV": 3.3, "magnetic_order": "none"}, "notes_on_the_results": {"notes": ["Relaxed BaCuSeF: space group P4/nmm, 8 atoms in the primitive cell, 20.63 Å³ per atom, 6.01 g/cm³", "Neighbours: Ba has 4 F at 2.63 Å and 4 Se at 3.41 Å [BaF₄Se₄ square antiprism]. Cu has 4 Se at 2.55 Å and 4 Cu at 3.00 Å [CuSe₄ tetrahedron]. Se has 4 Cu at 2.55 Å and 4 Ba at 3.41 Å. F has 4 Ba at 2.63 Å. The shortest Ba–Cu distance is 3.70 Å.", "Formation energy: −2.255 eV per atom, from bcc Ba (space group Im-3m), fcc Cu (space group Fm-3m), trigonal Se (space group P3_121) and F₂ molecules.", "Magnetism: no moments.", "r²SCAN had relaxed the crystal to 20.43 Å³ per atom.", "Band gap (PBE0): 3.30 eV, direct, at Γ. On this structure r²SCAN's gap is 1.78 eV, and direct. PBE0 is meant for wide gaps. In our tests, those that it put under 5 eV were 0.5 eV too wide on average, though ZnO's and AgCl's were a little too narrow."]}, "run_times": {"this_calculation": ["r²SCAN single point, 4 runs (8 atoms): from 5 s (36 k-points) to 14 s (64 k-points, spin-polarised) on 4 vCPUs (AMD EPYC), summing to 37 s.", "r²SCAN relaxation (8 atoms, 64 k-points, 4 steps): 8 s on 4 vCPUs (AMD EPYC).", "PBE0 relaxation (8 atoms, 36 k-points, 6 steps): 43 s on 16 vCPUs (AMD EPYC).", "r²SCAN single point with band energies, 2 runs (8 atoms, 64 k-points): 5 s (bands at 3 k-points) and 8 s (bands at 58 k-points) on 4 vCPUs (AMD EPYC).", "PBE0 single point (8 atoms, 64 k-points): 12 s on 16 vCPUs (AMD EPYC).", "Together these used 19 vCPU-minutes."]}}